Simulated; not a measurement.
{"formula": "Zn4TeSe3", "space_group": "R3m", "property": "large polarons", "method": {"name": "r²SCAN+rVV10, by Fröhlich's model and Feynman's solution of it, from the band masses, the Born charges and the vibrations at Γ, with the response to a field in r²SCAN", "program": "dft", "known_error": "In our tests on six simple semiconductors and halides, the electrons' coupling lay within 20% of the value that follows from measurements in five (listed by Devreese, arXiv:cond-mat/0004497) and was half of it in CuCl (whose measured phonon we took from memory), and holes, edges of d or f bands and compounds of Pb, Bi or Po weren't tested."}, "notes": ["Spin–orbit coupling is left out. Where an edge is made of the levels of Te or Se, other than s levels, it can change that carrier's mass severalfold, and the other values change with the mass.", "Masses are in electron masses, at the polar phonons' energy from each band edge, and α is the Fröhlich coupling. The model leaves out short-range forces, which can trap a carrier whatever its α.", "The remaining notes are on the crystal's structure and ground state.", "Without spin–orbit coupling, a narrow gap in r²SCAN+rVV10 of a compound of Sb, Te, Hg or Tl can be too wide as well as too narrow.", "With spin–orbit coupling a gap in r²SCAN+rVV10 is usually too narrow, so it needn't be nearer the real one than the gap without."], "caution": "Some of these results are doubtful; see the notes after them.", "values": {"electron_frohlich_coupling": 0.331, "electron_polaron_binding_meV": 9.8, "electron_polaron_mass_m_e": 0.13, "hole_frohlich_coupling": 0.79, "hole_polaron_binding_meV": 24, "hole_polaron_mass_m_e": 0.77, "mean_longitudinal_polar_phonon_meV": 29}, "structure": {"cell": {"a": 4.069, "c": 39.845}, "sites": [["Zn", "3a", 0, 0, 0], ["Zn", "3a", 0, 0, 0.2418], ["Zn", "3a", 0, 0, 0.4942], ["Zn", "3a", 0, 0, 0.7469], ["Te", "3a", 0, 0, 0.3076], ["Se", "3a", 0, 0, 0.061], ["Se", "3a", 0, 0, 0.5556], ["Se", "3a", 0, 0, 0.8083]], "relaxed_in": "r²SCAN+rVV10", "starting_structure": "a calculated one from the Alexandria database"}, "ground_state": {"method": "r²SCAN+rVV10", "program": "dft", "energy_above_hull_meV_per_atom": 23, "magnetic_order": "none"}, "notes_on_the_results": {"notes": ["ε∞ is 6.83 and ε₀ is 9.76, and 1/ε∞ − 1/ε₀, as a mean over directions, is 0.0439. The longitudinal polar modes that screen most lie at about 30 meV.", "Electrons, at Γ: the conductivity mass is 0.13, and α uses ⟨√m⟩² = 0.12. Summed over the polar modes, α is 0.33, and with a mean phonon of 29 meV the length √(ħ/2mω) is 32.4 Å. The polaron is bound by 9.8 meV, and its mass is 0.13.", "Holes, at Γ: the conductivity mass is 0.64, and α uses ⟨√m⟩² = 0.71, over 2 bands. Summed over the polar modes, α is 0.79, and with a mean phonon of 30 meV the length √(ħ/2mω) is 13.5 Å. The polaron is bound by 23.6 meV, and its mass is 0.77. With the band's anisotropy, the coupling adds to the polaron's mass, to first order, as α = 1.09 would in a round band. By direction and band, the masses run from about 0.12 to 19 or more, so one mass stands for them only roughly.", "Each band within 0.12 eV of an edge is calculated out to 0.4 Å⁻¹ from it, and interpolated smoothly between the calculated directions. The conductivity mass is from the carriers' mean squared speed in those bands, by Boltzmann's weights. Their kT is set to two fifths of the phonons' energy, so that a parabolic band's current would be carried at that energy.", "For the coupling and the range of masses, a band is taken as a parabola in each direction, which understates α and the polaron's mass where it flattens further out. Where it doesn't reach the phonons' energy, the parabola is fitted where it comes nearest to that, and is rough. In the coupling, a split-off band counts by its Boltzmann factor at 300 K, or is left out if it's over 0.04 eV away and flat in some direction. A polaron's mass is the conductivity mass times the factor that Feynman's whole solution gives for the ellipsoid that best fits its band.", "With so narrow a calculated gap, ε∞ and a light band's mass can be far off, and the polarons' values with them."]}, "run_times": {"this_property": ["r²SCAN+rVV10 finite-difference Γ-point phonons with their ground state (8 atoms, 128 k-points): 3.1 min on 16 vCPUs (AMD EPYC).", "r²SCAN DFPT permittivity and Born charges with their ground state (8 atoms, 128 k-points, 400-point k-mesh for the field's response in a reduced basis): 4.9 min on 16 vCPUs (AMD EPYC).", "r²SCAN+rVV10 single point with band energies, 2 runs (8 atoms, 64 k-points): 40 s (bands at 56 k-points) and 60 s (bands at 169 k-points) on 4 vCPUs.", "Together these used 2.2 vCPU-hours."]}}